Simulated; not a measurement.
{"step": "cyclo[C(CH2CH3)CH2CH2CHCH]* → EtCpH* + H*", "abbreviations": {"EtCpH": "1-ethylcyclopentadiene, C7H10"}, "face": "Ir(100)", "about": "Part of a network of reactions for the thermal atomic layer deposition of Ir on itself. The slab was cut from the crystal at rev-vdW-DF2's lattice (a = 3.859 Å), and is 7.7 Å thick, with its lowest 60% of atoms held. In rev-vdW-DF2 its surface energy is 22% above that of the lowest face that was tried, (111). In rev-vdW-DF2's tests of this slab with Cl, CO and an adatom, a finer k-mesh than the energies' moved an energy of adsorption by up to 0.009 eV (0.5%), a wider cell (where the site was the same) by 0.02 eV (0.9%), and more held layers by 0.06 eV (3.3%), where the percentages are of those energies' mean size. This face is as it was cut. A real clean Ir(100) takes on a denser, nearly hexagonal top layer, which many adsorbates undo, and which wasn't calculated.", "method": "Plane-wave PAW DFT in our DFT code. rev-vdW-DF2 made the structures and vibrations, from starts that learned potentials proposed, and r²SCAN+rVV10, optB88-vdW and RPBE are single points on those structures. optB88-vdW is close kin to rev-vdW-DF2, so their agreement shows little, and RPBE has no dispersion, so it binds large fragments too weakly. A star marks what is adsorbed. Each fragment is alone in its cell on a clean face, where a film that grows is crowded and rough. Energies are electronic, with no zero-point energy unless they say so. The slab is Ir80, with its lowest 48 atoms held, in a cell of 1.19 nm² by 25 Å, with a dipole correction. Its k-mesh is 2×2 shifted for structures and 3×3 shifted for energies, which are extrapolated from a Gaussian smearing of 0.2 eV. Each energy had a search for lower electronic states. rev-vdW-DF2's also tested for a magnet, and the other methods have spin only where it found one. Wavenumbers are with the slab held still, so by the reduced mass the stretch of a bond to one of its atoms is too low, by up to about half where that atom is much the lighter. Reactants and products are each at their lowest found, and apart, from runs that aren't among those timed here. Atoms count as bonded within 1.22 times the sum of their covalent radii plus 0.1 Å, and hollows of different stacking aren't told apart.", "search": "The learned potential PET-MAD began 18 scans and 40 guesses with the bonds half made, and refined the lowest, which it also tried at 24 other places. Another learned potential climbed from 32 copies of the lowest tops. DFT tried 3 of the lowest paths, and a lower one may exist. Moves between sites and conformers are taken to be faster than the step. One calculator jumped between all these structures, which is the likely cause of any warning on its trajectory's energy.", "known_errors": ["Against 15 barriers of small molecules on Ru, Rh, Ir and NiAl, derived from measurements (three are those of functionals that match molecular beams, one of them RPBE), the mean absolute error was 0.41 eV (46% of the mean size) in rev-vdW-DF2, 0.50 (55%) in r²SCAN+rVV10, 0.35 (39%) in optB88-vdW and 0.16 (18%) in RPBE. On average rev-vdW-DF2 put the 7 from the gas 0.56 eV (77%) too low, the 5 splittings on the surface 0.29 eV (31%) too low and the 3 recombinations 0.28 eV (22%) too high. In rev-vdW-DF2, 29 differences between them of over 0.2 eV (0.87 on average) were 58% off, and 86% had the right sign. So rev-vdW-DF2 missed our pass mark (0.2 eV and 25%, with differences under 50% off and 85% right in sign). RPBE met it. Trends between faces are barely tested. No measured case had a halogen, a precursor or a large ligand, or was on Mo or a silicide.", "A random 162 steps were searched again on PET-MAD alone, about three times as hard and from another seed. In rev-vdW-DF2 its top was over 0.1 eV lower (about 14% of a typical barrier) in 24, and that much higher in 11. Only 10 of the lower ones were converged saddles that lead to the products, and those were at most 0.5 eV lower.", "As a test of the program alone, VASP made r²SCAN+rVV10 single points on the same structures for 1099 steps of smaller fragments without spin. Its barriers differed from our DFT code's by a mean 0.004 eV (0.6% of their mean size), and by at most 0.03."], "outcome": "The top is a saddle that was converged on DFT's forces, with a negative curvature along its mode. DFT relaxations from its two sides gave the structures before and after it. Those could stop at 0.05 eV/Å, so either may be a shelf and no true minimum.", "top_above_the_reactants_eV": {"rev-vdW-DF2": 0.09, "r²SCAN+rVV10": 0.06, "optB88-vdW": 0.16, "RPBE": 0.19, "range": "0.13 eV, 104% of their mean size (0.10 eV without RPBE)"}, "reaction_energy_eV": {"rev-vdW-DF2": -0.87, "r²SCAN+rVV10": -0.98, "optB88-vdW": -0.81, "RPBE": -0.73, "range": "0.25 eV, 29% of their mean size (0.17 eV without RPBE)", "signs": "agree"}, "rates": {"about": "By transition-state theory, at kT/h over the highest in free energy of the top and the two sides, with no tunnelling, diffusion or count of equivalent paths. Where two fragments meet, a constant is per site, and is to be multiplied by both coverages. The adsorbate's atoms vibrate harmonically on a rigid slab, with imaginary modes and those under 50 cm⁻¹ raised to that, which understates the entropy of what is loosely bound.", "°C": [200, 300, 400], "forward": {"rev-vdW-DF2_zero_point_change_to_the_top_eV": -0.1, "rev-vdW-DF2_prefactor_over_the_top_at_300_°C_per_s": "5.8e+12", "log10_rate_constant_per_s": {"rev-vdW-DF2": [12.9, 12.9, 12.9], "r²SCAN+rVV10": [13.0, 13.1, 13.1], "optB88-vdW": [12.1, 12.3, 12.4], "RPBE": [11.8, 12.0, 12.2], "range": [1.2, 1.1, 0.9], "range_without_RPBE": [0.9, 0.8, 0.7]}}, "backward": {"rev-vdW-DF2_zero_point_change_to_the_top_eV": 0.0, "rev-vdW-DF2_prefactor_over_the_top_at_300_°C_per_s": "9.8e+12", "log10_rate_constant_per_s": {"rev-vdW-DF2": [2.7, 4.5, 5.8], "r²SCAN+rVV10": [1.7, 3.8, 5.2], "optB88-vdW": [2.6, 4.5, 5.8], "RPBE": [3.1, 4.9, 6.1], "range": [1.4, 1.1, 0.9], "range_without_RPBE": [1.0, 0.7, 0.6]}}}, "in_rev-vdW-DF2": {"apart": {"cyclo[C(CH2CH3)CH2CH2CHCH]*": "C to 1 Ir (×3); H to 1 Ir", "EtCpH*": "C to 1 Ir (×4)", "H*": "H to 2 Ir"}, "along_the_path": {"before": {"eV_against_the_top_on_the_structures_mesh": -0.09, "parting_C13–H15_Å": 1.18, "bonded": "C to 1 Ir (×3); H to 1 Ir"}, "top": {"eV_against_the_top_on_the_structures_mesh": 0.0, "parting_C13–H15_Å": 1.41, "bonded": "C to 1 Ir (×4); H to 1 Ir"}, "after": {"eV_against_the_top_on_the_structures_mesh": -0.66, "parting_C13–H15_Å": 2.41, "bonded": "C to 1 Ir (×4); H to 2 Ir"}}, "at_the_top": {"bonds_to_the_slab_Å": {"C8–Ir(s)": [2.18], "C9–Ir(s)": [2.15], "C11–Ir(s)": [2.15], "C13–Ir(s)": [2.34], "H15–Ir(s)": [1.68]}, "own_bonds_Å": {"C1–C5": 1.53, "C5–C8": 1.53, "C8–C9": 1.52, "C9–C11": 1.51, "C11–C13": 1.52, "C8–C16": 1.54, "C13–C16": 1.52}, "bader_charge_e": -0.11, "bader_charges_e": {"C1": 0.02, "C5": 0.04, "C8": -0.08, "C9": -0.11, "C11": -0.1, "C13": -0.09, "C16": 0.04}, "work_function_eV": {"clean": 5.81, "with_it": 4.79}, "d_band_centre_of_the_bonded_atoms_when_clean_eV": -2.02, "largest_move_of_a_slab_atom_Å": 0.08, "wavenumbers_cm-1": "651i 70 101 122 144 168 234 261 275 365 409 452 476 539 594 632 706 740 796 861 887 897 935 944 962 1011 1027 1049 1072 1112 1134 1157 1187 1203 1230 1241 1277 1299 1356 1393 1413 1431 1440 1896 2835 2838 2867 2905 2943 2947 2976 2977 2997 3008", "structure_Å": "C1 0.00 0.00 3.35; H2 -0.96 0.05 3.89; H3 0.78 0.43 4.00; H4 -0.09 0.65 2.46; C5 0.32 -1.44 2.96; H6 0.42 -2.05 3.88; H7 -0.53 -1.88 2.40; C8 1.61 -1.64 2.16; C9 2.02 -3.09 1.99; H10 1.51 -3.82 2.64; C11 3.53 -3.17 2.00; H12 3.95 -3.95 2.65; C13 4.02 -1.76 2.30; H14 4.88 -1.78 3.00; H15 4.99 -1.05 1.56; C16 2.83 -0.97 2.82; H17 2.76 -1.13 3.92; H18 2.90 0.11 2.65; Ir(s) 1.43 -1.08 0.07; Ir(s) 1.45 -3.78 0.04; Ir(s) 4.16 -3.78 0.05; Ir(s) 4.19 -1.06 0.08"}}, "run_times": ["a search for a fragment's poses with the learned potential PET-MAD (98 atoms): 1,140 s on 16 vCPUs (Intel Xeon).", "a search for a step's saddles with the learned potential PET-MAD (98 atoms): 1,473 s on 16 vCPUs (Intel Xeon).", "rev-vdW-DF2 search for a saddle and its ends in our DFT code, with the learned potential PET-MAD choosing the steps (98 atoms): 2,538 s on 16 vCPUs (Intel Xeon).", "rev-vdW-DF2 relaxation of a slab in our DFT code (80 atoms): 58 s on 16 vCPUs (Intel Xeon).", "rev-vdW-DF2 single point on a slab in our DFT code, with a search for lower electronic states, 3 runs (80 to 98 atoms): 29 to 1,757 s each on 16 vCPUs (AMD EPYC, Intel Xeon).", "r²SCAN+rVV10 single point on a slab in our DFT code, with a search for lower electronic states, 2 runs (80 to 98 atoms): 193 to 232 s each on 16 vCPUs (AMD EPYC).", "optB88-vdW single point on a slab in our DFT code, with a search for lower electronic states, 2 runs (80 to 98 atoms): 49 to 75 s each on 16 vCPUs (AMD EPYC).", "RPBE single point on a slab in our DFT code, with a search for lower electronic states, 2 runs (80 to 98 atoms): 56 to 63 s each on 16 vCPUs (AMD EPYC).", "searches for saddles and their ends with a learned potential, and not DFT (98 atoms): 36 s on one shared H100.", "rev-vdW-DF2 force constants of an adsorbate by finite differences in our DFT code, 3 runs (98 atoms): 658 to 1,090 s each on 16 vCPUs (AMD EPYC, Intel Xeon)."]}